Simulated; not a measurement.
{"formula": "SrSiO3", "space_group": "C2/c", "property": "surface energy and band edges", "of": {"face": "(1 0 -1)", "termination": "O, with Sr at 1.05 Å beneath it as cut"}, "method": {"name": "r²SCAN on a slab, with HSE06 for the band edges that are marked so", "program": "dft", "known_error": "In our tests on ten faces, ionisation energies were on average 0.4 eV off in HSE06 and 0.8 in r²SCAN, and up to 1.1 and 1.7 too low (MgO), and seven faces' affinities 0.3 and 0.4 eV off on average, and up to 0.9 and 1.2; the surface energy is untested."}, "notes": ["The band edges are the crystal's own, and leave out the face's states in the gap.", "The cut isn't flat, but goes round some atoms.", "The cut breaks 17.1 Sr–O (2.48 to 2.73 Å) bonds per nm², for the two new faces together.", "The slab is bare and stoichiometric. A learned potential (PET-OMat) chose its cut and starting positions, from which r²SCAN relaxed it, with its middle held. A reconstruction may have been missed.", "The remaining notes are on the crystal's structure and ground state.", "The gap in r²SCAN is typically 20 to 30% too narrow, by our tests."], "values": {"surface_energy_J_per_m2": 0.73, "ionisation_energy_eV": 7.2, "electron_affinity_eV": 1.88, "ionisation_energy_hse06_eV": 8.0, "electron_affinity_hse06_eV": 1.58, "gap_at_face_eV": 4.62, "filled_surface_states_above_valence_top_eV": 0.71, "tensile_surface_stress_averaged_over_directions_N_per_m": 0.3, "outer_atoms_move_out_from_slab_middle_A": {"O": -0.11}}, "structure": {"cell": {"a": 12.347, "b": 7.153, "c": 10.89, "beta": 111.61}, "sites": [["Sr", "4c", 0.25, 0.25, 0], ["Sr", "8f", 0.0868, 0.2404, 0.4991], ["Si", "4e", 0, 0.8315, 0.25], ["Si", "8f", 0.1239, 0.4579, 0.2462], ["O", "4e", 0, 0.3686, 0.25], ["O", "8f", 0.0472, 0.0655, 0.8893], ["O", "8f", 0.1067, 0.3105, 0.7482], ["O", "8f", 0.127, 0.4079, 0.1049], ["O", "8f", 0.2224, 0.4058, 0.3846]], "relaxed_in": "r²SCAN", "starting_structure": "a measured one from the Crystallography Open Database", "slab": {"atoms": 150, "thickness_A": 23.8, "surface_cell": {"a": 7.15, "b": 13.12, "gamma": 90.0}}}, "ground_state": {"method": "r²SCAN", "program": "dft", "energy_above_hull_meV_per_atom": 0, "magnetic_order": "none"}, "run_times": {"this_property": ["The learned potential PET-OMat, first guess at the structure, which DFT may not use (30 atoms): 14 s on 4 vCPUs (Intel Xeon).", "The learned potential PET-OMat, screening and relaxations of candidate slabs, 3 runs (at most 128 atoms): from 3.6 min (1 face) to 18 min (13 faces) on 16 vCPUs (AMD EPYC), summing to 27 min.", "r²SCAN relaxation in a fixed cell, 6 runs (cell with vacuum): from 3.2 min (60 atoms, 6 k-points, 6 steps) to 30 min (180 atoms, 4 k-points, 6 steps) on 16 vCPUs, summing to 78 min.", "r²SCAN single point, 10 runs: from 14 s (60 atoms, 16 k-points) to 7.5 min (150 atoms, 6 k-points, cell with vacuum) on 16 vCPUs, summing to 21 min.", "r²SCAN single point, 2 runs (30 atoms): 11 s (36 k-points) and 12 s (30 k-points) on 4 vCPUs (AMD EPYC).", "r²SCAN single point with band energies, 3 runs (cell with vacuum): from 4.2 min (90 atoms, 6 k-points, bands at 17 k-points) to 29 min (180 atoms, 4 k-points, bands at 14 k-points) on 16 vCPUs, summing to 40 min.", "r²SCAN single point with band energies, 2 runs (30 atoms, bands at 1 k-point): 7 s (15 k-points) and 8 s (18 k-points) on 4 vCPUs (AMD EPYC).", "HSE06 single point with band energies (30 atoms, 15 k-points, bands at 1 k-point): 52 s on 16 vCPUs (AMD EPYC).", "HSE06 single point, 2 runs (2 k-points, cell with vacuum): 7.4 min (90 atoms) and 20 min (120 atoms) on 32 vCPUs (AMD EPYC).", "HSE06 single point (60 atoms, 4 k-points, cell with vacuum): 45 min on 16 vCPUs (AMD EPYC).", "Together these used 71 vCPU-hours.", "These runs were for 3 cuts of its faces together."]}}